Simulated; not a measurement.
{"formula": "Ni2ScTaO6", "space_group": "R3", "property": "relaxed structure and formation energy", "method": {"name": "r²SCAN+U (U = 2.4 eV on Ni)", "program": "dft", "known_error": "On oxides and halides with a U in our tests, it missed measured formation enthalpies by 0.03 eV per atom and volumes by 1% on average. Its competing phases and elements may have used any of our builds. Put on one zero, their energies agreed within 0.13 meV per atom in nine of ten, but about one magnetic run in fifty ended in another state."}, "notes": ["A learned potential took the relaxation's first steps, and DFT finished it. No distortion of lower symmetry was looked for, except any that an order of spins or orbitals brings, so the crystal may be unstable against one.", "The values with spin–orbit coupling rest on a further run, with no atom moved and the spins started along c. All the others leave it out.", "The hull is built from a list of measured and predicted phases of these elements, in the same method. Most of those were relaxed by a learned potential and then loosely by DFT, which in a few left the potential's cell as it was.", "The energies of the metals with a U, and of O₂, F₂ and Cl₂, each have a shift that is fitted to measured formation enthalpies.", "A label such as Ni1 counts that element's sites, in the structure's order.", "Our list of phases has no other structure of this formula, so none was compared.", "In our tests on oxides of divalent Mn or Ni, the gap in r²SCAN with a U was mostly too narrow, by up to 1.8 eV.", "r²SCAN+U can choose the wrong magnetic order, or give one to a crystal that really has none."], "structure": {"cell": {"a": 5.157, "c": 14.142}, "sites": [["Ni", "3a", 0, 0, 0], ["Ni", "3a", 0, 0, 0.4987], ["Sc", "3a", 0, 0, 0.7046], ["Ta", "3a", 0, 0, 0.2012], ["O", "9b", 0.0266, 0.3435, 0.2649], ["O", "9b", 0.0371, 0.6679, 0.769]], "relaxed_in": "r²SCAN+U (U = 2.4 eV on Ni)", "before_relaxation": {"source": "a calculated one from the Alexandria database", "space_group": "R3", "cell": {"a": 5.207, "c": 14.247}, "sites": [["Ni", "3a", 0, 0, 0], ["Ni", "3a", 0, 0, 0.4983], ["Sc", "3a", 0, 0, 0.7058], ["Ta", "3a", 0, 0, 0.2021], ["O", "9b", 0.0278, 0.3432, 0.2661], ["O", "9b", 0.0383, 0.6704, 0.7702]]}}, "values": {"formation_energy_eV_per_atom": -2.603, "energy_above_hull_meV_per_atom": 39, "band_gap_eV": 3.61, "gap_is_direct": false, "least_direct_gap_eV": 3.81, "density_g_per_cm3": 6.72, "volume_Å3_per_atom": 10.86, "magnetic_order": "ferrimagnetic", "kind_of_order_is_decided_in_this_method": true, "net_moment_μB_per_formula_unit": 0.0, "formation_energy_with_spin_orbit_eV_per_atom": -2.601, "band_gap_with_spin_orbit_eV": 3.58, "dimensions_of_bonding": 3, "is_polar": true, "nearest_neighbours_Å": {"Ta–O": 1.93, "Ni–O": 2.03, "Sc–O": 2.03}, "neighbours": {"Ni1": "6 O (3 at 2.07 and 3 at 2.11 Å) [NiO₆ octahedron, angles 78 to 100°]", "Ni2": "6 O (3 at 2.03 and 3 at 2.15 Å) [NiO₆ octahedron, angles 82 to 102°]", "Sc": "6 O (3 at 2.03 and 3 at 2.21 Å) [ScO₆ octahedron, angles 79 to 101°]", "Ta": "6 O (3 at 1.93 and 3 at 2.07 Å) [TaO₆ octahedron, angles 79 to 100°]", "O1": "1 Ta at 1.93 Å, 2 Ni at 2.07 and 2.15 Å and 1 Sc at 2.21 Å", "O2": "1 Sc at 2.03 Å, 2 Ni at 2.03 and 2.11 Å and 1 Ta at 2.07 Å"}, "shortest_distances_of_other_pairs_Å": {"Ni–Ta": 2.85, "Ni–Sc": 2.91, "Sc–Ta": 3.77, "Ni–Ni": 3.79}, "lowest_mixture_of_other_formulas": [{"formula": "ScTaO4", "space_group": "P2/c", "share_of_atoms": 0.6, "formation_energy_eV_per_atom": -3.58, "structure_is_from": "the Materials Project"}, {"formula": "NiO", "space_group": "Fm-3m", "share_of_atoms": 0.4, "formation_energy_eV_per_atom": -1.234, "structure_is_from": "the Materials Project"}], "energy_above_that_mixture_meV_per_atom": 39}, "notes_on_the_results": {"notes": ["Through its 6 O, Ni1 shares a face with 1 Ta, edges with 3 Sc, and corners with 6 Ni (Ni–O–Ni 129 to 132°) and 3 Ta. Through its 6 O, Ni2 shares a face with 1 Sc, edges with 3 Ta, and corners with 6 Ni (Ni–O–Ni 129 to 132°) and 3 Sc. Through its 6 O, Sc shares a face with 1 Ni, edges with 3 Ni, and corners with 3 Ni and 6 Ta. Through its 6 O, Ta shares a face with 1 Ni, edges with 3 Ni, and corners with 3 Ni and 6 Sc.", "The formation energy is relative to Ni's fitted energy, hcp Sc (ferromagnetic in r²SCAN, unlike the real metal; the moments lower that metal by about 40 meV per Sc atom), bcc Ta and O₂'s fitted energy.", "Its opposed Ni moments are equal, as in an antiferromagnet, and it counts as ferrimagnetic only because no symmetry relates their sites.", "Occupations of the d shells' natural orbitals, out of 1 for each spin, with U = 2.4 eV on Ni: Ni1, majority 1.00 × 2, 0.99 × 3 and minority 0.99 × 3, 0.15 × 2; Ni2, majority 1.00 × 2, 0.99 × 3 and minority 0.99 × 3, 0.15 × 2.", "The band gap runs from the top of the valence bands at a point near k = (0.49, −0.19, 0.43) in the spin of the positive moments to the bottom of the conduction bands at a point near k = (0.54, −0.36, 1.16) in the other. The least direct gap within one spin lies at a point near k = (0.25, 0.37, 0.57). Here k is in the reciprocal axes of the conventional cell."]}, "run_times": {"relaxation_and_ground_state": ["The learned potential PET-OMat, first guess at the structure, which DFT may not use (10 atoms): 8 s on 4 vCPUs (AMD EPYC).", "r²SCAN+U single point, 10 runs: from 7 s (10 atoms, 98 k-points, light settings) to 27 s (10 atoms, 7×7×7 k-mesh, spin-polarised) on 4 vCPUs (AMD EPYC), summing to 2.3 min.", "r²SCAN+U single point, 4 runs (20 atoms, spin-polarised, light settings): from 10 s to 16 s (both of those: 64 k-points) on 16 vCPUs (AMD EPYC), summing to 55 s.", "r²SCAN+U relaxation, 3 runs (spin-polarised, 5 steps): from 10 s to 15 s (both of those: 10 atoms, 98 k-points) on 16 vCPUs (AMD EPYC), summing to 38 s.", "r²SCAN+U single point with band energies, 3 runs (10 atoms, 7×7×7 k-mesh, spin-polarised): from 10 s (bands at 30 k-points) to 14 s (bands at 93 k-points) on 16 vCPUs (AMD EPYC), summing to 35 s.", "r²SCAN+U single point with band energies (10 atoms, 4×4×4 k-mesh, bands at 18 k-points, spin-polarised): 11 s on 4 vCPUs (AMD EPYC).", "r²SCAN+U+SOC single point with band energies (10 atoms, 4×4×4 k-mesh, bands at 18 k-points): 10 s on 16 vCPUs (AMD EPYC).", "Together these used 47 vCPU-minutes."]}}